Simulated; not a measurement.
{"material": "amorphous Zn₀.₈Sr₀.₂O₁ on GaN", "family": "amorphous insulators on GaN and silicon carbide", "design": {"channel": "GaN", "host": "Zn", "guest": "Sr", "share": 0.2, "nitrogen": 0}, "what": "one periodic stack of amorphous Zn₀.₈Sr₀.₂O₁ and GaN(0001), with two interfaces", "formula": "Ga120Sr14Zn56H18N120O79", "method": "Quenched from the melt with the learned potential PET-MAD, and partly relaxed in r²SCAN with the channel's inner planes held. The barriers use this stack's line-up, HSE06 edges for the channel, and dielectric-dependent PBE0 edges for the vibrating glass. The channel is two mirrored halves, whose backs are capped with hydrogen and face each other across a gap.", "check_against_measurements": {"summary": "Barriers for holes were compared with 18 photoemission values from three groups, mostly of simple oxides on GaN. A change of insulator within one group's values was 0.63 eV off, against 1.03 eV for predicting no change, but among the metal oxides alone it was hardly better than predicting no change. Barriers for electrons failed the same check (1.6 eV off, no better than no change), and oxynitrides, the interface's own dipole and the other properties are unchecked.", "properties": {"barrier for holes": {"bar": "missed, with an error in a change of 0.63 eV, where 0.5 was allowed and predicting no change gives 1.03", "least_change_taken_as_resolved": "0.65 eV"}}, "failed": {"barrier for electrons": "an error in a change of 1.63 eV, against a bar of 0.50 and 1.60 for predicting no change"}}, "known_limit": "Against 12 measured cases on GaN and SiC, ten of this method's conduction edges were within about 0.8 eV, as often high as low. MgO's was about 3 eV too low, and that of an oxide of Al and Ti 1.5 eV too high. So a change in the barrier for electrons between insulators was no better than predicting none.", "caveats": ["By our own rule, a cell is partly crystallised if its cations' strongest Bragg peak is over half a perfect crystal's. Glassy ones have 0.15 to 0.4 of it, and some lie between.", "The hybrid's gaps of these glasses can miss those of real films by about 2 eV either way. Silica's is 9.9 eV against a measured 8.9 (Afanas'ev and Stesmans, 2000), and MgO's barriers on GaN are 2.3 eV for holes and 0.1 for electrons, against a measured 1.2 and 2.8 (Supardan and colleagues, 2019)."], "against_photoemission": "This very pair wasn't compared. In the check's ZnO on GaN, the barrier for holes is 0.71 eV below one group's measured value. This design may miss by another amount.", "quench_ps": 13.8, "partly_crystallised": false, "strongest_bragg_peak_of_the_cations": 0.26, "barriers_ev": {"electrons": -0.245, "holes": 0.59}, "r2scan_gap_at_one_k_point_ev": 1.874, "largest_force_left_ev_angstrom": 0.534, "structure_from_learned_potential": {"lattice_angstrom": [[9.567, 5.524, 0.0], [-9.567, 5.524, 0.0], [0.0, 0.0, 50.251]], "sites_fractional": [["Ga", 0.009, 0.5051, 0.5592], ["Ga", 0.1716, 0.8374, 0.5589], ["Ga", 0.0051, 0.0047, 0.5575], ["Ga", 0.1709, 0.3368, 0.5565], ["Ga", 0.3409, 0.6714, 0.5609], ["Ga", 0.341, 0.1742, 0.5588], ["Ga", 0.5044, 0.5054, 0.5567], ["Ga", 0.6716, 0.8349, 0.5581], ["Ga", 0.5049, 0.0049, 0.5601], ["Ga", 0.673, 0.3371, 0.5573], ["Ga", 0.8401, 0.67, 0.5576], ["Ga", 0.8355, 0.1692, 0.5573], ["N", 0.1735, 0.6714, 0.5466], ["N", 0.3379, 0.0046, 0.5466], ["N", 0.1722, 0.1695, 0.5452], ["N", 0.3368, 0.5053, 0.5452], ["N", 0.5045, 0.8372, 0.5465], ["N", 0.5058, 0.3374, 0.5451], ["N", 0.6741, 0.6706, 0.545], ["N", 0.8381, 0.0036, 0.5453], ["N", 0.6694, 0.1688, 0.5452], ["N", 0.8425, 0.5049, 0.5455], ["N", 0.005, 0.8375, 0.5456], ["N", 0.0026, 0.337, 0.5455], ["Ga", 0.168, 0.6672, 0.5074], ["Ga", 0.3343, 0.0006, 0.5073], ["Ga", 0.1677, 0.1668, 0.5065], ["Ga", 0.3339, 0.5016, 0.5066], ["Ga", 0.5, 0.8337, 0.5075], ["Ga", 0.5004, 0.3334, 0.5065], ["Ga", 0.6678, 0.6674, 0.5064], ["Ga", 0.8337, 0.0002, 0.5066], ["Ga", 0.6663, 0.1662, 0.5066], ["Ga", 0.8349, 0.5007, 0.5067], ["Ga", 0.0009, 0.8338, 0.5067], ["Ga", 0.0, 0.3341, 0.5066], ["N", 0.0, 0.5, 0.4939], ["N", 0.1667, 0.8333, 0.4939], ["N", 0.0, 0.0, 0.4939], ["N", 0.1667, 0.3333, 0.4939], ["N", 0.3333, 0.6667, 0.4939], ["N", 0.3333, 0.1667, 0.4939], ["N", 0.5, 0.5, 0.4939], ["N", 0.6667, 0.8333, 0.4939], ["N", 0.5, 0.0, 0.4939], ["N", 0.6667, 0.3333, 0.4939], ["N", 0.8333, 0.6667, 0.4939], ["N", 0.8333, 0.1667, 0.4939], ["Ga", 0.0, 0.5, 0.455], ["Ga", 0.1667, 0.8333, 0.455], ["Ga", 0.0, 0.0, 0.455], ["Ga", 0.1667, 0.3333, 0.455], ["Ga", 0.3333, 0.6667, 0.455], ["Ga", 0.3333, 0.1667, 0.455], ["Ga", 0.5, 0.5, 0.455], ["Ga", 0.6667, 0.8333, 0.455], ["Ga", 0.5, 0.0, 0.455], ["Ga", 0.6667, 0.3333, 0.455], ["Ga", 0.8333, 0.6667, 0.455], ["Ga", 0.8333, 0.1667, 0.455], ["N", 0.1667, 0.6667, 0.4422], ["N", 0.3333, 1.0, 0.4422], ["N", 0.1667, 0.1667, 0.4422], ["N", 0.3333, 0.5, 0.4422], ["N", 0.5, 0.8333, 0.4422], ["N", 0.5, 0.3333, 0.4422], ["N", 0.6667, 0.6667, 0.4422], ["N", 0.8333, 1.0, 0.4422], ["N", 0.6667, 0.1667, 0.4422], ["N", 0.8333, 0.5, 0.4422], ["N", 0.0, 0.8333, 0.4422], ["N", 1.0, 0.3333, 0.4422], ["Ga", 0.1667, 0.6667, 0.4033], ["Ga", 0.3333, 1.0, 0.4033], ["Ga", 0.1667, 0.1667, 0.4033], ["Ga", 0.3333, 0.5, 0.4033], ["Ga", 0.5, 0.8333, 0.4033], ["Ga", 0.5, 0.3333, 0.4033], ["Ga", 0.6667, 0.6667, 0.4033], ["Ga", 0.8333, 1.0, 0.4033], ["Ga", 0.6667, 0.1667, 0.4033], ["Ga", 0.8333, 0.5, 0.4033], ["Ga", 0.0, 0.8333, 0.4033], ["Ga", 1.0, 0.3333, 0.4033], ["N", 0.0, 0.5, 0.3906], ["N", 0.1667, 0.8333, 0.3906], ["N", 0.0, 0.0, 0.3906], ["N", 0.1667, 0.3333, 0.3906], ["N", 0.3333, 0.6667, 0.3906], ["N", 0.3333, 0.1667, 0.3906], ["N", 0.5, 0.5, 0.3906], ["N", 0.6667, 0.8333, 0.3906], ["N", 0.5, 0.0, 0.3906], ["N", 0.6667, 0.3333, 0.3906], ["N", 0.8333, 0.6667, 0.3906], ["N", 0.8333, 0.1667, 0.3906], ["Ga", 0.0, 0.5, 0.3516], ["Ga", 0.1667, 0.8333, 0.3516], ["Ga", 0.0, 0.0, 0.3516], ["Ga", 0.1667, 0.3333, 0.3516], ["Ga", 0.3333, 0.6667, 0.3516], ["Ga", 0.3333, 0.1667, 0.3516], ["Ga", 0.5, 0.5, 0.3516], ["Ga", 0.6667, 0.8333, 0.3516], ["Ga", 0.5, 0.0, 0.3516], ["Ga", 0.6667, 0.3333, 0.3516], ["Ga", 0.8333, 0.6667, 0.3516], ["Ga", 0.8333, 0.1667, 0.3516], ["N", 0.1667, 0.6667, 0.3389], ["N", 0.3333, 1.0, 0.3389], ["N", 0.1667, 0.1667, 0.3389], ["N", 0.3333, 0.5, 0.3389], ["N", 0.5, 0.8333, 0.3389], ["N", 0.5, 0.3333, 0.3389], ["N", 0.6667, 0.6667, 0.3389], ["N", 0.8333, 1.0, 0.3389], ["N", 0.6667, 0.1667, 0.3389], ["N", 0.8333, 0.5, 0.3389], ["N", 0.0, 0.8333, 0.3389], ["N", 1.0, 0.3333, 0.3389], ["H", 0.3333, 1.0, 0.3186], ["H", 0.1667, 0.1667, 0.3186], ["H", 0.3333, 0.5, 0.3186], ["H", 0.5, 0.8333, 0.3186], ["H", 0.6667, 0.6667, 0.3186], ["H", 0.6667, 0.1667, 0.3186], ["H", 0.8333, 0.5, 0.3186], ["H", 0.0, 0.8333, 0.3186], ["H", 1.0, 0.3333, 0.3186], ["Ga", 0.993, 0.5009, 0.0036], ["Ga", 0.1643, 0.8341, 0.0008], ["Ga", 0.9971, 0.0002, 0.9993], ["Ga", 0.1655, 0.3362, 0.9992], ["Ga", 0.3326, 0.6694, 0.001], ["Ga", 0.3306, 0.1688, 0.9987], ["Ga", 0.4985, 0.5022, 0.9976], ["Ga", 0.6635, 0.8384, 0.999], ["Ga", 0.4972, 0.0015, 0.0003], ["Ga", 0.6626, 0.3351, 0.0011], ["Ga", 0.8297, 0.6705, 0.0013], ["Ga", 0.8345, 0.1702, 0.9984], ["N", 0.1644, 0.6682, 0.0136], ["N", 0.331, 0.0025, 0.0124], ["N", 0.164, 0.1681, 0.012], ["N", 0.3324, 0.5013, 0.0121], ["N", 0.4984, 0.8368, 0.0131], ["N", 0.4949, 0.3349, 0.0123], ["N", 0.6621, 0.6703, 0.0123], ["N", 0.8319, 0.0031, 0.0119], ["N", 0.6667, 0.1677, 0.0123], ["N", 0.8267, 0.5029, 0.0142], ["N", 0.9986, 0.8354, 0.013], ["N", 0.9984, 0.3341, 0.0128], ["Ga", 0.1672, 0.6674, 0.0522], ["Ga", 0.3334, 0.0009, 0.0515], ["Ga", 0.1665, 0.1668, 0.0511], ["Ga", 0.3336, 0.4997, 0.0512], ["Ga", 0.5004, 0.834, 0.0518], ["Ga", 0.4988, 0.3338, 0.0512], ["Ga", 0.6653, 0.6668, 0.0512], ["Ga", 0.8332, 0.0004, 0.0511], ["Ga", 0.6673, 0.1667, 0.0514], ["Ga", 0.8319, 0.5004, 0.0525], ["Ga", 0.9999, 0.8338, 0.0518], ["Ga", 0.9999, 0.3323, 0.0517], ["N", 0.0, 0.5, 0.0644], ["N", 0.1667, 0.8333, 0.0644], ["N", 0.0, 0.0, 0.0644], ["N", 0.1667, 0.3333, 0.0644], ["N", 0.3333, 0.6667, 0.0644], ["N", 0.3333, 0.1667, 0.0644], ["N", 0.5, 0.5, 0.0644], ["N", 0.6667, 0.8333, 0.0644], ["N", 0.5, 0.0, 0.0644], ["N", 0.6667, 0.3333, 0.0644], ["N", 0.8333, 0.6667, 0.0644], ["N", 0.8333, 0.1667, 0.0644], ["Ga", 0.0, 0.5, 0.1034], ["Ga", 0.1667, 0.8333, 0.1034], ["Ga", 0.0, 0.0, 0.1034], ["Ga", 0.1667, 0.3333, 0.1034], ["Ga", 0.3333, 0.6667, 0.1034], ["Ga", 0.3333, 0.1667, 0.1034], ["Ga", 0.5, 0.5, 0.1034], ["Ga", 0.6667, 0.8333, 0.1034], ["Ga", 0.5, 0.0, 0.1034], ["Ga", 0.6667, 0.3333, 0.1034], ["Ga", 0.8333, 0.6667, 0.1034], ["Ga", 0.8333, 0.1667, 0.1034], ["N", 0.1667, 0.6667, 0.1161], ["N", 0.3333, 1.0, 0.1161], ["N", 0.1667, 0.1667, 0.1161], ["N", 0.3333, 0.5, 0.1161], ["N", 0.5, 0.8333, 0.1161], ["N", 0.5, 0.3333, 0.1161], ["N", 0.6667, 0.6667, 0.1161], ["N", 0.8333, 1.0, 0.1161], ["N", 0.6667, 0.1667, 0.1161], ["N", 0.8333, 0.5, 0.1161], ["N", 0.0, 0.8333, 0.1161], ["N", 1.0, 0.3333, 0.1161], ["Ga", 0.1667, 0.6667, 0.1551], ["Ga", 0.3333, 1.0, 0.1551], ["Ga", 0.1667, 0.1667, 0.1551], ["Ga", 0.3333, 0.5, 0.1551], ["Ga", 0.5, 0.8333, 0.1551], ["Ga", 0.5, 0.3333, 0.1551], ["Ga", 0.6667, 0.6667, 0.1551], ["Ga", 0.8333, 1.0, 0.1551], ["Ga", 0.6667, 0.1667, 0.1551], ["Ga", 0.8333, 0.5, 0.1551], ["Ga", 0.0, 0.8333, 0.1551], ["Ga", 1.0, 0.3333, 0.1551], ["N", 0.0, 0.5, 0.1678], ["N", 0.1667, 0.8333, 0.1678], ["N", 0.0, 0.0, 0.1678], ["N", 0.1667, 0.3333, 0.1678], ["N", 0.3333, 0.6667, 0.1678], ["N", 0.3333, 0.1667, 0.1678], ["N", 0.5, 0.5, 0.1678], ["N", 0.6667, 0.8333, 0.1678], ["N", 0.5, 0.0, 0.1678], ["N", 0.6667, 0.3333, 0.1678], ["N", 0.8333, 0.6667, 0.1678], ["N", 0.8333, 0.1667, 0.1678], ["Ga", 0.0, 0.5, 0.2067], ["Ga", 0.1667, 0.8333, 0.2067], ["Ga", 0.0, 0.0, 0.2067], ["Ga", 0.1667, 0.3333, 0.2067], ["Ga", 0.3333, 0.6667, 0.2067], ["Ga", 0.3333, 0.1667, 0.2067], ["Ga", 0.5, 0.5, 0.2067], ["Ga", 0.6667, 0.8333, 0.2067], ["Ga", 0.5, 0.0, 0.2067], ["Ga", 0.6667, 0.3333, 0.2067], ["Ga", 0.8333, 0.6667, 0.2067], ["Ga", 0.8333, 0.1667, 0.2067], ["N", 0.1667, 0.6667, 0.2195], ["N", 0.3333, 1.0, 0.2195], ["N", 0.1667, 0.1667, 0.2195], ["N", 0.3333, 0.5, 0.2195], ["N", 0.5, 0.8333, 0.2195], ["N", 0.5, 0.3333, 0.2195], ["N", 0.6667, 0.6667, 0.2195], ["N", 0.8333, 1.0, 0.2195], ["N", 0.6667, 0.1667, 0.2195], ["N", 0.8333, 0.5, 0.2195], ["N", 0.0, 0.8333, 0.2195], ["N", 1.0, 0.3333, 0.2195], ["H", 0.3333, 1.0, 0.2398], ["H", 0.1667, 0.1667, 0.2398], ["H", 0.3333, 0.5, 0.2398], ["H", 0.5, 0.8333, 0.2398], ["H", 0.6667, 0.6667, 0.2398], ["H", 0.6667, 0.1667, 0.2398], ["H", 0.8333, 0.5, 0.2398], ["H", 0.0, 0.8333, 0.2398], ["H", 1.0, 0.3333, 0.2398], ["Zn", 0.7832, 0.3607, 0.8973], ["Zn", 0.0689, 0.494, 0.7769], ["Zn", 0.6703, 0.9963, 0.6099], ["Zn", 0.8545, 0.1143, 0.8614], ["Zn", 0.062, 0.6442, 0.8204], ["O", 0.3443, 0.1875, 0.5961], ["Sr", 0.1345, 0.9961, 0.8146], ["Sr", 0.5321, 0.6681, 0.6315], ["O", 0.103, 0.5181, 0.9216], ["Sr", 0.6785, 0.7006, 0.8181], ["Zn", 0.832, 0.9894, 0.6593], ["Zn", 0.6614, 0.6805, 0.9473], ["O", 0.2752, 0.6749, 0.7182], ["O", 0.8387, 0.8208, 0.6485], ["Sr", 0.7385, 0.3406, 0.7787], ["Zn", 0.3518, 0.3565, 0.6109], ["O", 0.6746, 0.1206, 0.7994], ["O", 0.6397, 0.1954, 0.9127], ["Zn", 0.4819, 0.0446, 0.8035], ["O", 0.3204, 0.1605, 0.9615], ["O", 0.0101, 0.0094, 0.5953], ["O", 0.3059, 0.9866, 0.9083], ["O", 0.7362, 0.5651, 0.7848], ["Sr", 0.8382, 0.0024, 0.9266], ["O", 0.8108, 0.3607, 0.8605], ["Zn", 0.9123, 0.9322, 0.7631], ["O", 0.9768, 0.5033, 0.9672], ["O", 0.8421, 0.185, 0.9604], ["Zn", 0.5546, 0.2582, 0.7166], ["Zn", 0.4886, 0.8414, 0.9451], ["Zn", 0.8211, 0.5082, 0.95], ["Zn", 0.1951, 0.7133, 0.6845], ["O", 0.6947, 0.3541, 0.5935], ["O", 0.6537, 0.8454, 0.9621], ["Sr", 0.7784, 0.747, 0.6999], ["Zn", 0.7862, 0.0482, 0.7924], ["O", 0.1462, 0.6054, 0.8494], ["Zn", 0.8508, 0.3423, 0.6102], ["Zn", 0.0724, 0.2098, 0.7509], ["O", 0.1499, 0.4021, 0.756], ["O", 0.8678, 0.0856, 0.7537], ["Zn", 0.5924, 0.9799, 0.6786], ["Zn", 0.0135, 0.6706, 0.6131], ["Zn", 0.921, 0.6679, 0.7673], ["Zn", 0.8947, 0.2684, 0.6704], ["Sr", 0.506, 0.3296, 0.9286], ["O", 0.4941, 0.0063, 0.9627], ["O", 0.8277, 0.6782, 0.964], ["O", 0.4755, 0.0343, 0.6623], ["O", 0.6948, 0.7506, 0.9112], ["O", 0.1665, 0.0357, 0.8585], ["O", 0.8358, 0.17, 0.5947], ["Zn", 0.3169, 0.5236, 0.6738], ["Zn", 0.8125, 0.6816, 0.8952], ["O", 0.2605, 0.6369, 0.7919], ["O", 0.0698, 0.7709, 0.7948], ["O", 0.2316, 0.3835, 0.7026], ["Zn", 0.1365, 0.9882, 0.8949], ["Zn", 0.8483, 0.8393, 0.6104], ["Zn", 0.1558, 0.1653, 0.9469], ["Sr", 0.3413, 0.8499, 0.6278], ["Zn", 0.3661, 0.8783, 0.7289], ["Sr", 0.3302, 0.5259, 0.9304], ["O", 0.6371, 0.9161, 0.6451], ["O", 0.1579, 0.3332, 0.9621], ["Zn", 0.2662, 0.8135, 0.786], ["O", 0.4321, 0.7931, 0.9082], ["Sr", 0.217, 0.2631, 0.8705], ["O", 0.4731, 0.3219, 0.7459], ["O", 0.6646, 0.3363, 0.9647], ["O", 0.9468, 0.45, 0.8071], ["Zn", 0.0311, 0.8677, 0.6605], ["Zn", 0.1361, 0.4755, 0.7198], ["Zn", 0.3356, 0.0505, 0.6797], ["Zn", 0.6753, 0.5084, 0.6078], ["O", 0.9897, 0.4441, 0.6932], ["O", 0.4769, 0.5828, 0.7432], ["O", 0.2959, 0.6701, 0.6589], ["O", 0.2129, 0.0228, 0.6474], ["O", 0.5684, 0.4436, 0.6396], ["O", 0.1673, 0.332, 0.5931], ["Zn", 0.0064, 0.3616, 0.9475], ["O", 0.3444, 0.6715, 0.5976], ["Zn", 0.0063, 0.1774, 0.6097], ["Sr", 0.5396, 0.2115, 0.6294], ["O", 0.9715, 0.1748, 0.6466], ["Zn", 0.1828, 0.0184, 0.6095], ["Zn", 0.8514, 0.4386, 0.7188], ["O", 0.5522, 0.9066, 0.7164], ["Zn", 0.578, 0.7878, 0.8861], ["O", 0.5175, 0.0181, 0.5966], ["O", 0.141, 0.0804, 0.7532], ["O", 0.0235, 0.5087, 0.5976], ["Zn", 0.7373, 0.0857, 0.7265], ["Zn", 0.3421, 0.6995, 0.8328], ["Sr", 0.5008, 0.0259, 0.8807], ["O", 0.2302, 0.8953, 0.7042], ["Zn", 0.3385, 0.1347, 0.7614], ["O", 0.7108, 0.9916, 0.8804], ["O", 0.0138, 0.2469, 0.8478], ["O", 0.7958, 0.0916, 0.6896], ["O", 0.3299, 0.6849, 0.9646], ["O", 0.4515, 0.4992, 0.797], ["O", 0.7546, 0.5115, 0.6947], ["O", 0.6882, 0.84, 0.5946], ["O", 0.849, 0.6711, 0.5957], ["Zn", 0.0943, 0.9364, 0.7225], ["Zn", 0.6663, 0.1737, 0.9494], ["O", 0.2837, 0.4229, 0.6399], ["O", 0.36, 0.8836, 0.8237], ["Zn", 0.5209, 0.5338, 0.8684], ["O", 0.1611, 0.8275, 0.963], ["O", 0.9171, 0.7971, 0.7413], ["Zn", 0.8837, 0.5164, 0.6663], ["O", 0.9958, 0.9915, 0.9625], ["Sr", 0.1681, 0.1995, 0.6708], ["O", 0.0936, 0.1316, 0.9107], ["Zn", 0.3408, 0.5425, 0.7727], ["Zn", 0.2009, 0.5024, 0.614], ["O", 0.3643, 0.9675, 0.7616], ["O", 0.7028, 0.2458, 0.7307], ["O", 0.4933, 0.6876, 0.8516], ["Zn", 0.5723, 0.5102, 0.7652], ["O", 0.804, 0.3419, 0.6468], ["O", 0.0346, 0.6938, 0.6527], ["Zn", 0.1502, 0.6518, 0.9518], ["O", 0.7632, 0.5035, 0.914], ["Zn", 0.4671, 0.7002, 0.7149], ["O", 0.4107, 0.4319, 0.8977], ["O", 0.1631, 0.8412, 0.596], ["O", 0.9475, 0.5199, 0.7517], ["O", 0.5031, 0.3662, 0.8478], ["O", 0.5051, 0.5102, 0.9609], ["O", 0.8641, 0.9345, 0.7998], ["Zn", 0.4431, 0.3413, 0.8124], ["Sr", 0.1696, 0.7186, 0.8924], ["Zn", 0.3878, 0.4001, 0.7215], ["Zn", 0.3231, 0.9962, 0.9456], ["Zn", 0.6997, 0.4389, 0.8522], ["O", 0.3907, 0.1627, 0.7994], ["O", 0.008, 0.9633, 0.6913], ["O", 0.5114, 0.5123, 0.5928], ["O", 0.4256, 0.2567, 0.6914], ["Zn", 0.9976, 0.8309, 0.9464], ["O", 0.5206, 0.6022, 0.6864], ["Zn", 0.5699, 0.4511, 0.6767], ["O", 0.7324, 0.6248, 0.8597], ["O", 0.002, 0.7992, 0.9088], ["Zn", 0.986, 0.4012, 0.8422]]}, "structure_after_r2scan": {"lattice_angstrom": [[9.567, 5.524, 0.0], [-9.567, 5.524, 0.0], [0.0, 0.0, 50.251]], "sites_fractional": [["Ga", 0.0052, 0.5033, 0.5589], ["Ga", 0.1698, 0.8339, 0.5596], ["Ga", 0.0046, 0.0038, 0.5577], ["Ga", 0.1689, 0.337, 0.5578], ["Ga", 0.341, 0.6705, 0.5606], ["Ga", 0.3388, 0.1706, 0.559], ["Ga", 0.503, 0.5024, 0.5575], ["Ga", 0.6701, 0.834, 0.558], ["Ga", 0.5033, 0.0031, 0.5605], ["Ga", 0.6707, 0.3342, 0.5572], ["Ga", 0.8387, 0.6691, 0.5573], ["Ga", 0.8339, 0.1665, 0.5575], ["N", 0.172, 0.669, 0.5466], ["N", 0.3357, 0.0016, 0.5468], ["N", 0.1714, 0.1708, 0.5458], ["N", 0.3358, 0.5027, 0.5457], ["N", 0.5039, 0.8369, 0.5463], ["N", 0.5034, 0.3347, 0.5453], ["N", 0.6712, 0.6681, 0.5452], ["N", 0.8376, 0.002, 0.5453], ["N", 0.6681, 0.1665, 0.5453], ["N", 0.8394, 0.503, 0.5454], ["N", 0.005, 0.8368, 0.5457], ["N", 0.0013, 0.3355, 0.5458], ["Ga", 0.1678, 0.6672, 0.5074], ["Ga", 0.334, 0.0002, 0.5075], ["Ga", 0.1677, 0.1674, 0.5069], ["Ga", 0.3337, 0.501, 0.5069], ["Ga", 0.5, 0.8339, 0.5074], ["Ga", 0.5001, 0.3332, 0.5067], ["Ga", 0.6672, 0.667, 0.5065], ["Ga", 0.8337, 0.0001, 0.5066], ["Ga", 0.6661, 0.1659, 0.5067], ["Ga", 0.8345, 0.5004, 0.5066], ["Ga", 0.0011, 0.8339, 0.5068], ["Ga", 0.0001, 0.3339, 0.5068], ["N", 0.0, 0.5, 0.4939], ["N", 0.1667, 0.8333, 0.4939], ["N", 0.0, 0.0, 0.4939], ["N", 0.1667, 0.3333, 0.4939], ["N", 0.3333, 0.6667, 0.4939], ["N", 0.3333, 0.1667, 0.4939], ["N", 0.5, 0.5, 0.4939], ["N", 0.6667, 0.8333, 0.4939], ["N", 0.5, 0.0, 0.4939], ["N", 0.6667, 0.3333, 0.4939], ["N", 0.8333, 0.6667, 0.4939], ["N", 0.8333, 0.1667, 0.4939], ["Ga", 0.0, 0.5, 0.455], ["Ga", 0.1667, 0.8333, 0.455], ["Ga", 0.0, 0.0, 0.455], ["Ga", 0.1667, 0.3333, 0.455], ["Ga", 0.3333, 0.6667, 0.455], ["Ga", 0.3333, 0.1667, 0.455], ["Ga", 0.5, 0.5, 0.455], ["Ga", 0.6667, 0.8333, 0.455], ["Ga", 0.5, 0.0, 0.455], ["Ga", 0.6667, 0.3333, 0.455], ["Ga", 0.8333, 0.6667, 0.455], ["Ga", 0.8333, 0.1667, 0.455], ["N", 0.1667, 0.6667, 0.4422], ["N", 0.3333, 1.0, 0.4422], ["N", 0.1667, 0.1667, 0.4422], ["N", 0.3333, 0.5, 0.4422], ["N", 0.5, 0.8333, 0.4422], ["N", 0.5, 0.3333, 0.4422], ["N", 0.6667, 0.6667, 0.4422], ["N", 0.8333, 1.0, 0.4422], ["N", 0.6667, 0.1667, 0.4422], ["N", 0.8333, 0.5, 0.4422], ["N", 0.0, 0.8333, 0.4422], ["N", 1.0, 0.3333, 0.4422], ["Ga", 0.1667, 0.6667, 0.4033], ["Ga", 0.3333, 1.0, 0.4033], ["Ga", 0.1667, 0.1667, 0.4033], ["Ga", 0.3333, 0.5, 0.4033], ["Ga", 0.5, 0.8333, 0.4033], ["Ga", 0.5, 0.3333, 0.4033], ["Ga", 0.6667, 0.6667, 0.4033], ["Ga", 0.8333, 1.0, 0.4033], ["Ga", 0.6667, 0.1667, 0.4033], ["Ga", 0.8333, 0.5, 0.4033], ["Ga", 0.0, 0.8333, 0.4033], ["Ga", 1.0, 0.3333, 0.4033], ["N", 0.0, 0.5, 0.3906], ["N", 0.1667, 0.8333, 0.3906], ["N", 0.0, 0.0, 0.3906], ["N", 0.1667, 0.3333, 0.3906], ["N", 0.3333, 0.6667, 0.3906], ["N", 0.3333, 0.1667, 0.3906], ["N", 0.5, 0.5, 0.3906], ["N", 0.6667, 0.8333, 0.3906], ["N", 0.5, 0.0, 0.3906], ["N", 0.6667, 0.3333, 0.3906], ["N", 0.8333, 0.6667, 0.3906], ["N", 0.8333, 0.1667, 0.3906], ["Ga", 0.0, 0.5, 0.3516], ["Ga", 0.1667, 0.8333, 0.3516], ["Ga", 0.0, 0.0, 0.3516], ["Ga", 0.1667, 0.3333, 0.3516], ["Ga", 0.3333, 0.6667, 0.3516], ["Ga", 0.3333, 0.1667, 0.3516], ["Ga", 0.5, 0.5, 0.3516], ["Ga", 0.6667, 0.8333, 0.3516], ["Ga", 0.5, 0.0, 0.3516], ["Ga", 0.6667, 0.3333, 0.3516], ["Ga", 0.8333, 0.6667, 0.3516], ["Ga", 0.8333, 0.1667, 0.3516], ["N", 0.1667, 0.6667, 0.3389], ["N", 0.3333, 1.0, 0.3389], ["N", 0.1667, 0.1667, 0.3389], ["N", 0.3333, 0.5, 0.3389], ["N", 0.5, 0.8333, 0.3389], ["N", 0.5, 0.3333, 0.3389], ["N", 0.6667, 0.6667, 0.3389], ["N", 0.8333, 1.0, 0.3389], ["N", 0.6667, 0.1667, 0.3389], ["N", 0.8333, 0.5, 0.3389], ["N", 0.0, 0.8333, 0.3389], ["N", 1.0, 0.3333, 0.3389], ["H", 0.3333, 1.0, 0.3186], ["H", 0.1667, 0.1667, 0.3186], ["H", 0.3333, 0.5, 0.3186], ["H", 0.5, 0.8333, 0.3186], ["H", 0.6667, 0.6667, 0.3186], ["H", 0.6667, 0.1667, 0.3186], ["H", 0.8333, 0.5, 0.3186], ["H", 0.0, 0.8333, 0.3186], ["H", 1.0, 0.3333, 0.3186], ["Ga", 0.9922, 0.4978, 0.0035], ["Ga", 0.1633, 0.8306, 0.0006], ["Ga", 0.9956, 0.9961, 0.9991], ["Ga", 0.1649, 0.3326, 0.9991], ["Ga", 0.3315, 0.6658, 0.0008], ["Ga", 0.3293, 0.1649, 0.9984], ["Ga", 0.4972, 0.4985, 0.9976], ["Ga", 0.6624, 0.8349, 0.9988], ["Ga", 0.4958, 0.9977, 0.0002], ["Ga", 0.6616, 0.3315, 0.001], ["Ga", 0.8286, 0.6667, 0.0011], ["Ga", 0.8341, 0.167, 0.9984], ["N", 0.1638, 0.6652, 0.0135], ["N", 0.33, 0.9992, 0.0123], ["N", 0.163, 0.1645, 0.0119], ["N", 0.3316, 0.4981, 0.0121], ["N", 0.4975, 0.8335, 0.013], ["N", 0.4939, 0.3314, 0.0122], ["N", 0.6615, 0.6673, 0.0121], ["N", 0.8309, 0.9999, 0.0118], ["N", 0.6657, 0.1641, 0.0122], ["N", 0.8259, 0.4996, 0.0141], ["N", 0.9978, 0.8319, 0.0129], ["N", 0.998, 0.3312, 0.0128], ["Ga", 0.1671, 0.6672, 0.0521], ["Ga", 0.3332, 0.0005, 0.0514], ["Ga", 0.1664, 0.1664, 0.051], ["Ga", 0.3334, 0.4993, 0.0511], ["Ga", 0.5003, 0.8336, 0.0516], ["Ga", 0.4986, 0.3334, 0.0511], ["Ga", 0.6652, 0.6666, 0.0511], ["Ga", 0.833, 0.0, 0.051], ["Ga", 0.6671, 0.1662, 0.0513], ["Ga", 0.8318, 0.5002, 0.0524], ["Ga", 0.9998, 0.8335, 0.0517], ["Ga", 0.9999, 0.332, 0.0516], ["N", 0.0, 0.5, 0.0644], ["N", 0.1667, 0.8333, 0.0644], ["N", 0.0, 0.0, 0.0644], ["N", 0.1667, 0.3333, 0.0644], ["N", 0.3333, 0.6667, 0.0644], ["N", 0.3333, 0.1667, 0.0644], ["N", 0.5, 0.5, 0.0644], ["N", 0.6667, 0.8333, 0.0644], ["N", 0.5, 0.0, 0.0644], ["N", 0.6667, 0.3333, 0.0644], ["N", 0.8333, 0.6667, 0.0644], ["N", 0.8333, 0.1667, 0.0644], ["Ga", 0.0, 0.5, 0.1034], ["Ga", 0.1667, 0.8333, 0.1034], ["Ga", 0.0, 0.0, 0.1034], ["Ga", 0.1667, 0.3333, 0.1034], ["Ga", 0.3333, 0.6667, 0.1034], ["Ga", 0.3333, 0.1667, 0.1034], ["Ga", 0.5, 0.5, 0.1034], ["Ga", 0.6667, 0.8333, 0.1034], ["Ga", 0.5, 0.0, 0.1034], ["Ga", 0.6667, 0.3333, 0.1034], ["Ga", 0.8333, 0.6667, 0.1034], ["Ga", 0.8333, 0.1667, 0.1034], ["N", 0.1667, 0.6667, 0.1161], ["N", 0.3333, 1.0, 0.1161], ["N", 0.1667, 0.1667, 0.1161], ["N", 0.3333, 0.5, 0.1161], ["N", 0.5, 0.8333, 0.1161], ["N", 0.5, 0.3333, 0.1161], ["N", 0.6667, 0.6667, 0.1161], ["N", 0.8333, 1.0, 0.1161], ["N", 0.6667, 0.1667, 0.1161], ["N", 0.8333, 0.5, 0.1161], ["N", 0.0, 0.8333, 0.1161], ["N", 1.0, 0.3333, 0.1161], ["Ga", 0.1667, 0.6667, 0.1551], ["Ga", 0.3333, 1.0, 0.1551], ["Ga", 0.1667, 0.1667, 0.1551], ["Ga", 0.3333, 0.5, 0.1551], ["Ga", 0.5, 0.8333, 0.1551], ["Ga", 0.5, 0.3333, 0.1551], ["Ga", 0.6667, 0.6667, 0.1551], ["Ga", 0.8333, 1.0, 0.1551], ["Ga", 0.6667, 0.1667, 0.1551], ["Ga", 0.8333, 0.5, 0.1551], ["Ga", 0.0, 0.8333, 0.1551], ["Ga", 1.0, 0.3333, 0.1551], ["N", 0.0, 0.5, 0.1678], ["N", 0.1667, 0.8333, 0.1678], ["N", 0.0, 0.0, 0.1678], ["N", 0.1667, 0.3333, 0.1678], ["N", 0.3333, 0.6667, 0.1678], ["N", 0.3333, 0.1667, 0.1678], ["N", 0.5, 0.5, 0.1678], ["N", 0.6667, 0.8333, 0.1678], ["N", 0.5, 0.0, 0.1678], ["N", 0.6667, 0.3333, 0.1678], ["N", 0.8333, 0.6667, 0.1678], ["N", 0.8333, 0.1667, 0.1678], ["Ga", 0.0, 0.5, 0.2067], ["Ga", 0.1667, 0.8333, 0.2067], ["Ga", 0.0, 0.0, 0.2067], ["Ga", 0.1667, 0.3333, 0.2067], ["Ga", 0.3333, 0.6667, 0.2067], ["Ga", 0.3333, 0.1667, 0.2067], ["Ga", 0.5, 0.5, 0.2067], ["Ga", 0.6667, 0.8333, 0.2067], ["Ga", 0.5, 0.0, 0.2067], ["Ga", 0.6667, 0.3333, 0.2067], ["Ga", 0.8333, 0.6667, 0.2067], ["Ga", 0.8333, 0.1667, 0.2067], ["N", 0.1667, 0.6667, 0.2195], ["N", 0.3333, 1.0, 0.2195], ["N", 0.1667, 0.1667, 0.2195], ["N", 0.3333, 0.5, 0.2195], ["N", 0.5, 0.8333, 0.2195], ["N", 0.5, 0.3333, 0.2195], ["N", 0.6667, 0.6667, 0.2195], ["N", 0.8333, 1.0, 0.2195], ["N", 0.6667, 0.1667, 0.2195], ["N", 0.8333, 0.5, 0.2195], ["N", 0.0, 0.8333, 0.2195], ["N", 1.0, 0.3333, 0.2195], ["H", 0.3333, 1.0, 0.2398], ["H", 0.1667, 0.1667, 0.2398], ["H", 0.3333, 0.5, 0.2398], ["H", 0.5, 0.8333, 0.2398], ["H", 0.6667, 0.6667, 0.2398], ["H", 0.6667, 0.1667, 0.2398], ["H", 0.8333, 0.5, 0.2398], ["H", 0.0, 0.8333, 0.2398], ["H", 1.0, 0.3333, 0.2398], ["Zn", 0.7746, 0.3434, 0.8971], ["Zn", 0.0587, 0.4799, 0.7779], ["Zn", 0.6672, 0.9926, 0.6108], ["Zn", 0.8432, 0.0879, 0.8592], ["Zn", 0.0453, 0.6233, 0.8217], ["O", 0.3369, 0.1773, 0.5963], ["Sr", 0.0975, 0.978, 0.8139], ["Sr", 0.5421, 0.6657, 0.6317], ["O", 0.1014, 0.5094, 0.9214], ["Sr", 0.66, 0.6713, 0.8178], ["Zn", 0.8214, 0.9718, 0.6626], ["Zn", 0.659, 0.672, 0.9473], ["O", 0.2508, 0.6569, 0.7096], ["O", 0.8222, 0.8083, 0.6472], ["Sr", 0.728, 0.32, 0.7779], ["Zn", 0.3357, 0.3442, 0.6097], ["O", 0.6533, 0.1054, 0.8017], ["O", 0.6328, 0.1786, 0.9129], ["Zn", 0.4589, 0.0259, 0.8051], ["O", 0.3167, 0.1517, 0.9612], ["O", 0.0114, 0.0101, 0.5954], ["O", 0.2991, 0.9747, 0.9076], ["O", 0.7183, 0.539, 0.7839], ["Sr", 0.8315, 0.9917, 0.926], ["O", 0.8019, 0.3365, 0.8606], ["Zn", 0.8789, 0.9096, 0.7634], ["O", 0.976, 0.4967, 0.9671], ["O", 0.8411, 0.1781, 0.9604], ["Zn", 0.5633, 0.2782, 0.7142], ["Zn", 0.4847, 0.8325, 0.9449], ["Zn", 0.8198, 0.4998, 0.9495], ["Zn", 0.114, 0.6112, 0.6774], ["O", 0.6879, 0.3455, 0.5935], ["O", 0.6508, 0.8373, 0.9619], ["Sr", 0.7473, 0.7052, 0.7019], ["Zn", 0.7585, 0.0266, 0.7943], ["O", 0.1325, 0.5796, 0.8496], ["Zn", 0.8443, 0.3343, 0.6104], ["Zn", 0.0473, 0.1889, 0.7533], ["O", 0.1357, 0.3836, 0.7565], ["O", 0.8425, 0.0675, 0.7554], ["Zn", 0.5808, 0.9718, 0.6789], ["Zn", 0.0031, 0.6646, 0.6143], ["Zn", 0.9071, 0.6501, 0.7681], ["Zn", 0.884, 0.2551, 0.6707], ["Sr", 0.5028, 0.3189, 0.9287], ["O", 0.4905, 0.9978, 0.9626], ["O", 0.8251, 0.6692, 0.9638], ["O", 0.4619, 0.0234, 0.6618], ["O", 0.6893, 0.7363, 0.9109], ["O", 0.1394, 0.0146, 0.8581], ["O", 0.8335, 0.1643, 0.5949], ["Zn", 0.2954, 0.4999, 0.6724], ["Zn", 0.8069, 0.6666, 0.895], ["O", 0.2508, 0.6182, 0.7924], ["O", 0.0529, 0.7518, 0.7967], ["O", 0.2188, 0.3672, 0.7026], ["Zn", 0.126, 0.9717, 0.8947], ["Zn", 0.8487, 0.841, 0.6099], ["Zn", 0.1509, 0.1558, 0.9467], ["Sr", 0.3418, 0.8387, 0.6287], ["Zn", 0.3353, 0.8552, 0.7267], ["Sr", 0.3289, 0.5173, 0.9297], ["O", 0.6218, 0.9052, 0.6453], ["O", 0.1561, 0.3255, 0.962], ["Zn", 0.2515, 0.7949, 0.7884], ["O", 0.4276, 0.7801, 0.9081], ["Sr", 0.2028, 0.2445, 0.8705], ["O", 0.4507, 0.294, 0.7458], ["O", 0.6636, 0.3286, 0.9647], ["O", 0.9328, 0.4309, 0.8075], ["Zn", 0.0066, 0.8424, 0.6619], ["Zn", 0.1295, 0.4606, 0.7213], ["Zn", 0.3239, 0.0346, 0.6808], ["Zn", 0.6768, 0.5041, 0.6069], ["O", 0.9845, 0.4244, 0.6937], ["O", 0.4585, 0.5613, 0.7416], ["O", 0.2308, 0.5954, 0.6492], ["O", 0.1891, 0.9926, 0.6486], ["O", 0.6374, 0.4744, 0.644], ["O", 0.163, 0.3387, 0.5954], ["Zn", 0.0046, 0.3543, 0.9473], ["O", 0.3476, 0.6676, 0.5969], ["Zn", 0.0014, 0.1723, 0.6113], ["Sr", 0.5326, 0.2061, 0.6302], ["O", 0.9641, 0.1603, 0.648], ["Zn", 0.1779, 0.0079, 0.6108], ["Zn", 0.8487, 0.4232, 0.7191], ["O", 0.5284, 0.8887, 0.716], ["Zn", 0.5701, 0.7684, 0.8855], ["O", 0.5126, 0.013, 0.5971], ["O", 0.1153, 0.0605, 0.7555], ["O", 0.0114, 0.5047, 0.597], ["Zn", 0.7137, 0.0677, 0.7271], ["Zn", 0.3299, 0.6741, 0.8334], ["Sr", 0.496, 0.0108, 0.8803], ["O", 0.2188, 0.915, 0.7087], ["Zn", 0.317, 0.1012, 0.7607], ["O", 0.7024, 0.9725, 0.8796], ["O", 0.0016, 0.2184, 0.8448], ["O", 0.7808, 0.0782, 0.6903], ["O", 0.3271, 0.676, 0.9644], ["O", 0.4352, 0.4735, 0.7964], ["O", 0.7238, 0.4724, 0.6992], ["O", 0.6862, 0.8387, 0.5943], ["O", 0.8471, 0.6712, 0.595], ["Zn", 0.0644, 0.9215, 0.7241], ["Zn", 0.6643, 0.1651, 0.9496], ["O", 0.3278, 0.3865, 0.6458], ["O", 0.3513, 0.8599, 0.8259], ["Zn", 0.5156, 0.5097, 0.8686], ["O", 0.1588, 0.8198, 0.9629], ["O", 0.8903, 0.7756, 0.7427], ["Zn", 0.8001, 0.484, 0.6627], ["O", 0.9919, 0.9824, 0.9624], ["Sr", 0.1507, 0.1702, 0.6734], ["O", 0.0839, 0.1165, 0.9109], ["Zn", 0.3287, 0.5229, 0.7727], ["Zn", 0.1857, 0.5117, 0.6135], ["O", 0.3441, 0.9365, 0.7621], ["O", 0.6917, 0.2331, 0.7307], ["O", 0.4809, 0.6603, 0.8521], ["Zn", 0.5529, 0.4833, 0.7645], ["O", 0.7886, 0.3173, 0.6466], ["O", 0.9921, 0.6573, 0.6541], ["Zn", 0.1484, 0.6444, 0.9513], ["O", 0.7579, 0.488, 0.9137], ["Zn", 0.4457, 0.684, 0.7138], ["O", 0.4013, 0.4109, 0.8976], ["O", 0.1602, 0.8312, 0.5969], ["O", 0.9448, 0.5101, 0.7518], ["O", 0.4999, 0.3485, 0.8463], ["O", 0.502, 0.5022, 0.9608], ["O", 0.8329, 0.9095, 0.8006], ["Zn", 0.4242, 0.3131, 0.8117], ["Sr", 0.1644, 0.7048, 0.8915], ["Zn", 0.3598, 0.3659, 0.7231], ["Zn", 0.3196, 0.9872, 0.945], ["Zn", 0.6963, 0.4192, 0.8509], ["O", 0.3574, 0.1303, 0.7997], ["O", 0.9676, 0.931, 0.6919], ["O", 0.5075, 0.4985, 0.594], ["O", 0.4121, 0.2467, 0.6899], ["Zn", 0.9949, 0.8223, 0.9462], ["O", 0.503, 0.6044, 0.6832], ["Zn", 0.4981, 0.4254, 0.6712], ["O", 0.7267, 0.6038, 0.8595], ["O", 0.9961, 0.7822, 0.9089], ["Zn", 0.9755, 0.3759, 0.8415]]}, "definitions": "The barrier for holes is the channel's valence edge less the insulator's, and that for electrons is the insulator's conduction edge less the channel's. By our own rule, the glass's valence edge passes over one filled level for every 20 anions, which in oxides usually puts it 0.2 to 0.7 eV under the highest, and with nitrogen can put it further. Its conduction edge passes over up to as many empty levels that are spread over fewer than ten atoms.", "run_times": ["r²SCAN and HSE06 on the channel's crystal (4 atoms): 11 s on 16 vCPUs (Intel Xeon).", "melt, quench and vibrations of the glass with PET-MAD, 6 runs (130 atoms): 2,488 to 2,893 s each on 4 vCPUs (AMD EPYC).", "r²SCAN relaxation of the glass in the DFT code, 6 runs (130 atoms): 944 to 1,927 s each on 16 vCPUs (Intel Xeon).", "levels of the glass in the DFT code, once with HSE06 and twice with dielectric-dependent PBE0, 6 runs (130 atoms): 876 to 1,721 s each on 16 vCPUs (Intel Xeon).", "melt and quench of the insulator on the channel with PET-MAD, 10 runs (317 atoms): 658 to 2,556 s each on 16 vCPUs (AMD EPYC, Intel Xeon).", "r²SCAN relaxation of the stack in the DFT code, 10 runs (407 atoms): 626 to 1,497 s each on 16 vCPUs (Intel Xeon)."]}